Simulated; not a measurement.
{"formula": "Sr2Cu3Zn2", "space_group": "C2/m", "property": "relaxed structure and formation energy", "method": {"name": "r²SCAN", "program": "dft", "known_error": "On alloys and other crystals with few anions or none in our tests, it missed measured formation enthalpies by 0.05 eV per atom and volumes by 1.5% on average. Its competing phases and elements may have used any of our builds. Put on one zero, their energies agreed within 0.13 meV per atom in nine of ten, but about one magnetic run in fifty ended in another state."}, "notes": ["A learned potential took the relaxation's first steps, and DFT finished it. No distortion of lower symmetry was looked for, except any that an order of spins or orbitals brings, so the crystal may be unstable against one.", "The hull is built from a list of measured and predicted phases of these elements, in the same method. Most of those were relaxed by a learned potential and then loosely by DFT, which in a few left the potential's cell as it was.", "In our tests the cohesive energies of 22 transition metals missed by 0.4 eV per atom on average, and a compound carries its elements' errors in proportion.", "The states at the Fermi level are averaged over about 0.1 eV.", "A label such as Cu1 counts that element's sites, in the structure's order.", "The formation energy is relative to fcc Sr (ferromagnetic in r²SCAN, unlike the real metal; the moments lower that metal by about 8 meV per Sr atom), fcc Cu and hcp Zn.", "Our list of phases has no other structure of this formula, so none was compared."], "structure": {"cell": {"a": 11.288, "b": 4.043, "c": 7.311, "beta": 119.37}, "sites": [["Sr", "4i", 0.367, 0, 0.2484], ["Cu", "2a", 0, 0, 0], ["Cu", "4i", 0.1672, 0, 0.4218], ["Zn", "4i", 0.3729, 0, 0.7977]], "relaxed_in": "r²SCAN", "before_relaxation": {"source": "a calculated one from the Alexandria database", "space_group": "C2/m", "cell": {"a": 11.271, "b": 4.133, "c": 7.36, "beta": 119.01}, "sites": [["Sr", "4i", 0.3649, 0, 0.2463], ["Cu", "2a", 0, 0, 0], ["Cu", "4i", 0.1647, 0, 0.422], ["Zn", "4i", 0.3722, 0, 0.798]]}}, "values": {"formation_energy_eV_per_atom": -0.096, "energy_above_hull_meV_per_atom": 71, "cohesive_energy_eV_per_atom": 2.7, "band_gap_eV": 0.0, "states_at_fermi_level_per_eV_per_atom": 0.5, "unenhanced_sommerfeld_coefficient_mJ_per_K2_per_mol_of_atoms": 1.18, "density_g_per_cm3": 5.67, "volume_Å3_per_atom": 20.77, "magnetic_order": "none", "dimensions_of_bonding": 3, "is_polar": false, "nearest_neighbours_Å": {"Cu–Zn": 2.48, "Sr–Cu": 3.08}, "neighbours": {"Sr": "8 Cu at 3.08 to 3.62 Å, 4 Zn (1 at 3.11, 2 at 3.26 and 1 at 3.33 Å) and 3 Sr (1 at 3.42 and 2 at 3.85 Å)", "Cu1": "4 Zn at 2.50 Å, 2 Cu at 2.71 Å and 6 Sr (4 at 3.51 and 2 at 3.62 Å)", "Cu2": "3 Zn (2 at 2.48 and 1 at 2.59 Å), 3 Cu (2 at 2.61 and 1 at 2.71 Å) and 5 Sr (1 at 3.08, 2 at 3.31 and 2 at 3.60 Å)", "Zn": "5 Cu (2 at 2.48, 2 at 2.50 and 1 at 2.59 Å), 1 Zn at 2.94 Å and 4 Sr (1 at 3.11, 2 at 3.26 and 1 at 3.33 Å)"}, "lowest_mixture_of_other_formulas": [{"formula": "SrCu2Zn", "space_group": "R-3m", "share_of_atoms": 0.857, "formation_energy_eV_per_atom": -0.161, "structure_is_from": "OQMD"}, {"formula": "SrZn", "space_group": "Pnma", "share_of_atoms": 0.143, "formation_energy_eV_per_atom": -0.201, "structure_is_from": "the Materials Project"}], "energy_above_that_mixture_meV_per_atom": 71}, "notes_on_the_results": {"notes": ["No lower state came from starting with parallel spins."]}, "run_times": {"relaxation_and_ground_state": ["The learned potential PET-MAD, first guess at the structure, which DFT may not use (7 atoms): 13 s on 4 vCPUs (AMD EPYC).", "r²SCAN single point, 4 runs (7 atoms): from 12 s (240 k-points, light settings) to 24 s (240 k-points, spin-polarised, light settings) on 4 vCPUs (AMD EPYC), summing to 74 s.", "r²SCAN single point (7 atoms, 672 k-points): 9 s on 16 vCPUs (AMD EPYC).", "r²SCAN relaxation, 2 runs (7 atoms): 12 s (240 k-points, 5 steps) and 16 s (672 k-points, 4 steps) on 16 vCPUs (AMD EPYC).", "r²SCAN single point with band energies (7 atoms, 300 k-points, bands at 418 k-points): 12 s on 16 vCPUs (AMD EPYC).", "Together these used 19 vCPU-minutes."]}}